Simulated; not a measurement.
{"formula": "YAgO2", "space_group": "P6_3/mmc", "property": "lattice thermal conductivity", "of": {"temperature_K": 300}, "method": {"name": "the phonons' Boltzmann equation with three-phonon, four-phonon and isotope scattering, and wave-like tunnelling between branches, on forces from r²SCAN", "program": "The DFT code, phono3py 4.13 and FourPhonon 1.3, with our own scripts for the force constants", "known_error": "In our test of r²SCAN near 300 K on 44 crystals that are bonded in three dimensions, it lay typically 13% above single crystals' measured values and 50% above polycrystals', and one in ten was off by a factor of 2."}, "notes": ["The conductivity is a mean over directions, for the perfect lattice as it is at 0 K, whether or not that survives to this temperature.", "The force constants were fitted to the forces in 78 randomly displaced supercells, with Born charges found by perturbation theory with r²SCAN.", "The strongest bonds set the cubic forces' share, which says little of a loosely held atom.", "The carriers' medians are weighted by the heat that each mode carries, and that of the free path needn't be the product of the other two. These medians follow whichever modes still carry the heat, so more scattering can raise them.", "Branches are counted from the lowest at each wavevector.", "The phonons' mesh has 1,445 wavevectors, and a listed mode's share of the heat is that of all its equivalent wavevectors together. The modes nearest Γ also stand for the longer waves that the mesh misses, so their shares, and those of the lowest frequencies, depend on the mesh. The four-phonon rates are sampled at random, so the lifetime and share of a mode that is scattered mostly that way can be far off.", "Tunnelling between branches is in the conductivity, and is left out of the shares of the heat and of the medians.", "The grains' walls are taken to scatter every phonon. The values by axis within one grain include tunnelling.", "The crystal is taken as perfectly ordered, and any mixing of its elements on one kind of site, as in a solid solution, would usually lower the conductivity, and greatly if their masses differ widely.", "Wavevectors q are in the reciprocal axes of the conventional cell.", "The remaining notes are on the crystal's structure and ground state.", "r²SCAN puts Cu's and Ag's filled d levels too high, so such a compound's gap is typically 0.8 to 1.5 eV too narrow, and can close."], "caution": "Some of these results are doubtful; see the notes after them.", "structure": {"cell": {"a": 3.504, "c": 12.408}, "sites": [["Ag", "2c", "1/3", "2/3", 0.25], ["Y", "2a", 0, 0, 0], ["O", "4f", "1/3", "2/3", 0.0841]], "relaxed_in": "r²SCAN", "starting_structure": "a calculated one from the Materials Project"}, "values": {"conductivity_W_per_m_K": 19, "conductivity_by_axis_W_per_m_K": {"a": 15, "b": 15, "c": 27}, "isotopically_pure_conductivity_W_per_m_K": 19, "conductivity_in_100_nm_grains_W_per_m_K": 10, "conductivity_by_axis_within_one_100_nm_grain_W_per_m_K": {"a": 8.3, "b": 8.3, "c": 14}, "frequency_below_which_heat_is_carried_in_100_nm_grains_cm-1": {"50%": 96, "90%": 226}, "percent_of_heat_by_the_lowest_three_branches_in_100_nm_grains": 23, "lattice_thermal_diffusivity_mm2_per_s": 9.2, "isochoric_heat_capacity_MJ_per_m3_K": 2.09, "heat_carriers": {"median_free_path_nm": 94, "median_speed_km_per_s": 3.1, "median_lifetime_ps": 26, "percent_of_heat_capacity_that_carries_half_the_heat": 1.5}, "frequency_below_which_heat_is_carried_cm-1": {"50%": 55, "90%": 172}, "percent_of_heat_by_frequency_cm-1": {"0 to 25": 9, "25 to 50": 39, "50 to 75": 11, "75 to 100": 13, "100 to 125": 10, "125 to 150": 5, "150 to 175": 4, "175 to 200": 2, "200 to 225": 2, "225 to 250": 1, "over 250": 4}, "percent_of_heat_by_branch": {"1": 19, "2": 16, "3": 8, "4": 7, "5": 17, "6": 7, "7 to 24": 27}, "modes_that_carry_the_most_heat": [{"branch": 2, "at": "q = (1/17, 0, 1/5)", "equivalent_wavevectors": 12, "frequency_cm-1": 28, "speed_km_per_s": 3.1, "lifetime_ps": 270, "percent_of_heat": 5.6}, {"branch": 4, "at": "q = (1/17, 0, 1/5)", "equivalent_wavevectors": 12, "frequency_cm-1": 42, "speed_km_per_s": 5.1, "lifetime_ps": 54, "percent_of_heat": 3.0}, {"branch": 3, "at": "q = (1/17, 0, 0)", "equivalent_wavevectors": 6, "frequency_cm-1": 34, "speed_km_per_s": 4.4, "lifetime_ps": 120, "percent_of_heat": 2.9}, {"branch": 1, "at": "q = (1/17, 0, 1/5)", "equivalent_wavevectors": 12, "frequency_cm-1": 22, "speed_km_per_s": 2.8, "lifetime_ps": 160, "percent_of_heat": 2.8}, {"branch": 1, "at": "q = (1/17, 1/17, 1/5)", "equivalent_wavevectors": 12, "frequency_cm-1": 33, "speed_km_per_s": 4.2, "lifetime_ps": 90, "percent_of_heat": 2.8}, {"branch": 2, "at": "q = (1/17, 0, 0)", "equivalent_wavevectors": 6, "frequency_cm-1": 20, "speed_km_per_s": 2.9, "lifetime_ps": 240, "percent_of_heat": 2.6}, {"branch": 1, "at": "q = (2/17, 0, 1/5)", "equivalent_wavevectors": 12, "frequency_cm-1": 34, "speed_km_per_s": 4.1, "lifetime_ps": 86, "percent_of_heat": 2.5}, {"branch": 1, "at": "q = (2/17, 1/17, 1/5)", "equivalent_wavevectors": 24, "frequency_cm-1": 37, "speed_km_per_s": 3.5, "lifetime_ps": 53, "percent_of_heat": 2.1}], "heat_capacity_weighted_anharmonic_linewidth_percent_of_frequency": 1.5, "cubic_forces_at_classical_thermal_displacements_percent_of_harmonic": 19, "four_phonon_percent_of_heat_carrying_phonons_scattering": 17, "tunnelling_percent_of_conductivity": 1}, "ground_state": {"method": "r²SCAN", "program": "dft", "energy_above_hull_meV_per_atom": 0, "magnetic_order": "none"}, "notes_on_the_results": {"notes": ["The conductivity would be 27% higher without four-phonon scattering, and 1% lower in the relaxation-time approximation.", "Our own correction for the longest sound waves, which phono3py's mesh samples poorly, gives 9% of the conductivity.", "By the fitted force constants, the lowest optical mode at Γ is 32 cm⁻¹, moving the atoms mostly perpendicular to c, with 74% of its kinetic energy on Y and 26% on O; and the lowest mode of the waves that double the cell, at A, is 19 cm⁻¹, moving the atoms mostly perpendicular to c, with 49% of its kinetic energy on Y, 33% on Ag and 17% on O. Under 40 cm⁻¹ the fit can be off by tens of cm⁻¹, and can hide a weak instability. A mode can be low because its atoms are heavy, so these shares needn't show which atom is held most loosely.", "A separate calculation of its harmonic spectrum, by frozen waves, found no imaginary mode at its own wavevectors."]}, "run_times": {"this_property": ["Drawing of randomly displaced supercells: 1 s on 4 vCPUs (AMD EPYC).", "r²SCAN single point, 79 runs: from 5 s (24 atoms, 4 k-points) to 27 s (32 atoms, 8 k-points) on 4 vCPUs, summing to 15 min.", "r²SCAN single point, 3 runs: from 10 s (40 atoms, 12 k-points) to 11 s (32 atoms, 8 k-points) on 16 vCPUs (AMD EPYC), summing to 32 s.", "r²SCAN DFPT permittivity and Born charges with their ground state (8 atoms, 98 k-points, further k-points of its own for the field's response): 18 s on 4 vCPUs (Intel Xeon Platinum 8488C).", "phono3py and FourPhonon, phonon Boltzmann transport with three-phonon scattering and randomly sampled four-phonon processes, after a fit of force constants to given forces (8 atoms, 1,445 three-phonon q-points): 2.8 min on 16 vCPUs (AMD EPYC).", "Together these used 1.9 vCPU-hours."]}}